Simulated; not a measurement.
{"film": "amorphous In–Ga–Zn oxide (In:Ga:Zn = 1:4:1)", "defect": "one added H", "method": "Plane-wave PAW DFT in VASP 6.6.1, with the potentials In_d, Ga_d_GW, Zn, O and H, at 450 eV, in a periodic amorphous cell of about 72 metal atoms, made self-consistent at the one k-point (¼, ¼, ¼). Each run begins with a rough one in PBEsol, which in a charged cell gives a BRMIX warning, as it starts from neutral atoms. Every run is a single point at a structure that r²SCAN relaxed in our DFT code, in a cell that a learned potential had quenched. A defect's structure is a minimum from a search about one site. It needn't be the lowest there, nor its charge the stable one. The cell has one defect for about 100 O, and a uniform background cancels any charge. Its O are matched to the perfect film's by the least movement, which also names any vacant site, and a distance from the defect is from the nearest of that site and its H. The O K edge is the absorption of X-rays by one O's 1s electron, in the dipole approximation, as the mean of three polarisations. The cell is made self-consistent, without spin, with a whole 1s electron or half of one taken from that O and from the cell, in the meta-GGA r²SCAN or LAK. With that density held, the empty levels are found at four special k-points. A line's energy is its level, plus the cost in total energy of the whole hole in the same functional, plus one constant for each method, which puts crystalline ZnO's highest peak at 537.6 eV, the median of seven published spectra, which span 1.1 eV. Lines are Gaussians, 1 eV wide at half height, and there are no vibrations or excitations of a second electron. Everything is for 528 to 548 eV. The edge is where the cross-section first reaches 0.25 Mb, the mean energy is weighted by it, and a peak is a maximum that stands out by 3% of the highest. An initial-state shift is the depth of r²SCAN's 1s level with no hole, less the mean in the perfect cell. For that, the levels of the half of the atoms that lie furthest from the defect are aligned with the perfect cell's. The O is the hydroxyl's, or at a vacancy the one within 4 Å whose level the vacancy changes most, up or down. It's compared with the O at the same site of the perfect film. A film's spectrum would be the mean over all its O. The initial-state shifts aren't corrected for the charged defect's periodic images or background. In, Ga and Zn count as bonded to O within 2.65, 2.35 and 2.5 Å, and to H within 2.45, 2.2 and 2.25, and H to O within 1.3.", "film's_making": "The film is modelled by 8 cubic, periodic and stoichiometric cells of 174 atoms, with no surface and no hydrogen of their own. A learned potential cooled each from a melt, at 10 K/ps from 1,900 to 700 K, at no pressure. r²SCAN relaxed the cells to zero pressure, though a cube keeps a shear stress of about 1 GPa, and aged them: it put a vacancy (neutral, and +2) or a proton at each O, or a hydride beside each metal atom, relaxed, undid that and relaxed again, and kept any form that was over 0.04 eV lower with no O–O or metal–metal bond. A wider search can still find lower ones. A sputtered or ALD film isn't made so, and its structure may differ.", "known_errors": "At three sites in r²SCAN with a whole hole, a 3×3×3 mesh in place of the four k-points changed the cross-section by 1% on average, and moved the edge and peaks by at most 0.1 eV, though a faint peak can come or go. No larger cell was tried, and no second code has repeated a spectrum.", "lab_check": "Six measured peaks of crystalline β-Ga₂O₃, In₂O₃ and Mg(OH)₂ were compared with our nearest ones. On the scale that we had fixed beforehand, from the highest peaks of ZnO and MgO, r²SCAN's with a whole hole were 1.0 eV off on average, or 30% of the peaks' spacing, which misses our bar of 15%. That matched different peaks of MgO, so after seeing the spectra we set the scale here on ZnO alone. On it the miss is 0.5 eV (15%) with a whole hole in either functional, which is no fresh test. Half a hole does as well on the oxides, but gives no separate first peak in the hydroxide. The heights weren't checked, and we found no measured spectrum of a film like these or of a defect.", "series": "O K edges: added H atoms in amorphous In–Ga–Zn oxide (In:Ga:Zn = 1:4:1)", "cell": {"name": "cell 1, site 108", "atoms_with_no_defect": "In12 Ga48 Zn12 O102", "side_Å": 12.91, "film's_density_g/cm³": 5.53}, "charge": "+1", "hydrogen_is": "a hydroxyl", "atoms_within_4_Å_of_the_defect_or_described_below,_by_their_numbers_in_this_cell,_xyz_in_Å": "H 174: 0.00 0.00 0.00; O 138: -0.94 -0.09 0.24; O 160: 1.00 1.46 1.50; O 127: 2.25 -0.87 -0.07; Ga 47: -2.11 1.19 -0.41; In 2: -1.37 -2.19 0.81; Ga 49: 0.34 0.17 2.73; O 87: 0.08 -1.60 2.31; O 108: 0.42 -0.65 -2.80; O 75: -0.09 -2.93 -0.73; O 165: -1.11 2.81 -0.46; In 5: 1.50 -2.11 -1.70; Ga 19: 0.13 3.03 1.03; Ga 43: 3.26 0.54 -0.64; O 122: 2.42 1.51 -2.00; O 100: -2.69 0.74 -2.13; O 124: -2.66 -2.31 -0.95; O 156: -3.39 1.10 0.86; Zn 69: 0.53 3.07 -2.10; Ga 24: 1.70 0.53 -3.45; Ga 16: 2.89 1.44 2.32", "O": "atom 138", "is": "a hydroxyl's O", "neighbours_(and_how_many_O_each_metal_has)": "Ga at 1.85 Å (4 O), In at 2.22 Å (6 O); H at 0.969 Å", "from_the_defect_Å": 0.97, "in_the_perfect_film": "Ga at 1.80 Å (4 O), Ga at 2.04 Å (5 O), In at 2.14 Å (6 O)", "moved_from_there_Å": 0.45, "initial-state_shift_in_r²SCAN_eV": 0.84, "of_which_the_change_from_the_perfect_film_eV": 1.44, "absorption_in_the_perfect_film": {"cross-section_in_Mb_at_every_0.5_eV_from_528_eV": {"r²SCAN, whole hole": "0.00 0.00 0.00 0.00 0.01 0.04 0.10 0.18 0.31 0.45 0.56 0.72 0.96 1.09 1.02 0.89 0.78 0.67 0.58 0.61 0.72 0.71 0.59 0.58 0.64 0.56 0.46 0.48 0.50 0.46 0.42 0.38 0.35 0.37 0.41 0.39 0.35 0.33 0.31 0.30 0.30", "r²SCAN, half a hole": "0.00 0.00 0.00 0.00 0.02 0.05 0.10 0.18 0.28 0.35 0.45 0.61 0.83 1.05 1.12 1.07 0.99 0.82 0.68 0.74 0.89 0.87 0.76 0.77 0.77 0.66 0.62 0.65 0.63 0.58 0.52 0.46 0.45 0.50 0.51 0.44 0.40 0.37 0.35 0.34 0.34", "LAK, whole hole": "0.00 0.00 0.00 0.00 0.01 0.05 0.12 0.19 0.32 0.44 0.54 0.74 0.98 1.10 1.05 0.91 0.76 0.65 0.57 0.60 0.68 0.62 0.51 0.52 0.58 0.52 0.45 0.47 0.49 0.46 0.42 0.38 0.35 0.37 0.40 0.39 0.34 0.32 0.31 0.29 0.29"}, "peaks_in_eV_(and_Mb)": {"r²SCAN, whole hole": "534.5 (1.09), 538.2 (0.74), 540.0 (0.64), 541.9 (0.50), 545.1 (0.41)", "r²SCAN, half a hole": "534.9 (1.12), 538.2 (0.91), 539.7 (0.79), 544.8 (0.52)", "LAK, whole hole": "534.5 (1.10), 538.1 (0.68), 540.0 (0.58), 541.8 (0.49), 545.1 (0.40)"}, "edge_eV": {"r²SCAN, whole hole": 531.79, "r²SCAN, half a hole": 531.83, "LAK, whole hole": 531.75}, "mean_energy_eV": {"r²SCAN, whole hole": 538.54, "r²SCAN, half a hole": 538.9, "LAK, whole hole": 538.48}}, "absorption_with_the_defect": {"cross-section_in_Mb_at_every_0.5_eV_from_528_eV": {"r²SCAN, whole hole": "0.00 0.00 0.00 0.00 0.00 0.00 0.00 0.00 0.00 0.02 0.07 0.13 0.27 0.51 0.81 1.18 1.46 1.41 1.15 1.01 1.05 0.99 0.80 0.73 0.72 0.67 0.58 0.54 0.53 0.49 0.43 0.40 0.43 0.43 0.38 0.33 0.32 0.36 0.41 0.41 0.39", "r²SCAN, half a hole": "0.00 0.00 0.00 0.00 0.00 0.00 0.00 0.00 0.01 0.02 0.06 0.12 0.22 0.31 0.41 0.56 0.75 0.99 1.10 1.08 1.15 1.17 1.19 1.21 1.10 0.94 0.83 0.78 0.75 0.68 0.59 0.57 0.56 0.52 0.46 0.40 0.40 0.44 0.46 0.44 0.43", "LAK, whole hole": "0.00 0.00 0.00 0.00 0.00 0.00 0.00 0.00 0.00 0.02 0.08 0.15 0.27 0.55 0.90 1.26 1.43 1.33 1.12 1.00 1.01 0.93 0.73 0.65 0.67 0.66 0.59 0.53 0.51 0.47 0.43 0.40 0.42 0.43 0.38 0.33 0.32 0.35 0.39 0.40 0.38"}, "peaks_in_eV_(and_Mb)": {"r²SCAN, whole hole": "536.2 (1.48), 538.1 (1.06)", "r²SCAN, half a hole": "539.3 (1.22)", "LAK, whole hole": "536.0 (1.44)"}, "edge_eV": {"r²SCAN, whole hole": 533.96, "r²SCAN, half a hole": 534.15, "LAK, whole hole": 533.93}, "mean_energy_eV": {"r²SCAN, whole hole": 539.44, "r²SCAN, half a hole": 540.24, "LAK, whole hole": 539.38}}, "change_from_the_perfect_film_eV": {"edge": {"r²SCAN, whole hole": 2.17, "r²SCAN, half a hole": 2.33, "LAK, whole hole": 2.18}, "mean energy": {"r²SCAN, whole hole": 0.9, "r²SCAN, half a hole": 1.34, "LAK, whole hole": 0.9}}, "run_times": ["r²SCAN ground state, with core levels and field gradients, in VASP, 2 runs (174 to 175 atoms): 453 to 726 s each on 16 vCPUs (AMD EPYC, Intel Xeon).", "r²SCAN single point with a core hole, and its absorption at that density, in VASP, 2 runs (174 to 175 atoms): 2,090 to 6,070 s each on 16 vCPUs (AMD EPYC).", "r²SCAN single point with half a core hole, and its absorption at that density, in VASP, 2 runs (174 to 175 atoms): 2,337 to 2,825 s each on 16 vCPUs (AMD EPYC).", "LAK single point with a core hole, and its absorption at that density, in VASP, 2 runs (174 to 175 atoms): 2,416 to 3,149 s each on 16 vCPUs (Intel Xeon).", "LAK ground state, with core levels and field gradients, in VASP, 2 runs (174 to 175 atoms): 513 to 953 s each on 16 vCPUs (AMD EPYC, Intel Xeon)."]}